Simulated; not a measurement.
{"material": "amorphous SiO₂/largely crystalline HfO₂ with an oxide layer of 75% Sc and 25% Mo", "family": "dipole layers between amorphous silica and largely crystalline hafnia", "design": {"dopant": "Sc", "codopant": "Mo", "share": 25}, "added_cations_1e14_per_cm2": {"Mo": 1.81, "Sc": 5.44}, "method": "Learned potentials made this structure. NEP89 quenched the two films, and PET-MAD relaxed them, and then, with every mass set to 25 u, melted the middle of the stack at 5000 K, held it at 3200 K for 4.5 ps, cooled it to 1400 K in 9 ps and then to 100 K, and relaxed it. r²SCAN at 500 eV (PAW, Γ point, dipole correction) then relaxed it for up to 12 steps, towards 0.12 eV/Å. Atoms tagged 0 stayed where the potentials put them, and those tagged 2 moved as one body. The undoped stacks' and crystalline oxides' values were calculated beforehand in the DFT code, with the same PAW files. A threshold shift is the vacuum step of a blank, which is the same stack with a layer of HfO₂, less this stack's.", "check_against_measurements": "This method missed its check: for six elements, differences between mean shifts were 0.32 V off, where 0.25 was allowed and predicting no change gives 0.44. That supports a large change's direction, and not its size. The other quantities are unchecked. No measured shift was compared for Mo. Measured with Sc alone, in other stacks: −0.05 V for a whole film of its oxide, with fixed charge taken out (Adachi et al., ECS Transactions 11(4), 157, 2007).", "limits": "There is no silicon channel, gate metal or fixed charge, and the layer was put at the interface by hand. The potentials have no explicit long-range electrostatics. PET-MAD's energies favour large dipoles more than r²SCAN's do, so it probably exaggerates differences between layers. The slab's free faces can set its gap. The melt's height is fixed by an assumed volume for each oxide, which the added thickness mostly repeats.", "note": "This is one small glass. Its step scatters from glass to glass by 0.6 to 1.2 V, depending on the layer, so only the mean of many is a prediction. A state's shares are as the DFT code divides it among the atoms, and another division would give other shares.", "zero_of_the_shifts": "The blank only adds HfO₂ to HfO₂, which should shift nothing, yet its vacuum step lies 0.26 ± 0.05 V from that of the stack with no layer, for an unknown cause. So the zero of these shifts is unsure by about that much, and those from the blank were mostly more negative than the measured ones. This layer's mean shift is negative from the blank and positive from the stack with no layer, so the calculation doesn't show which way it moves a threshold.", "threshold_shift_of_all_cells_V": {"mean": -0.052, "standard_error": 0.078, "cells": 125, "mean_from_the_stack_with_no_layer": 0.204}, "r2SCAN": {"vacuum_step_hafnia_less_silica_eV": -0.951, "slab_gap_eV": 3.401, "highest_filled_state_shares": {"O": 0.95, "Si": 0.0, "Hf": 0.04, "Sc": 0.0, "Mo": 0.0}, "lowest_empty_state_shares": {"O": 0.4, "Si": 0.01, "Hf": 0.01, "Sc": 0.05, "Mo": 0.53}, "threshold_shift_V": -0.542, "largest_force_left_eV_per_angstrom": 0.615, "dopants": {"Mo": {"effective_coordination_number": 3.79, "oxygen_bond_angstrom": 1.761, "share_of_its_oxygens_on_Si": 0.25, "share_of_its_oxygens_on_Hf": 0.12}, "Sc": {"effective_coordination_number": 4.78, "oxygen_bond_angstrom": 2.058, "share_of_its_oxygens_on_Si": 0.26, "share_of_its_oxygens_on_Hf": 0.48}}, "Si_O_Si_bridges": 45, "oxygens_on_one_Si": 6, "O_O_bonds": 0}, "HSE06_on_that_structure": {"vacuum_step_hafnia_less_silica_eV": -0.993, "slab_gap_eV": 4.488}, "structure_from_the_learned_potentials": {"cell_angstrom": [10.5, 10.5, 29.0], "elements": "O Si Si O O Si Si O O Si O O Si O O O O O Si O O O O O O O O O Si O O Si O O O Si Si O O O Si O O O Si O O Si O O Si Si Si O Si O O O O Si O O Si Si Si O Si Si O O O O Hf Hf O Hf Hf O O O Hf Hf O O O O O O O O O O Hf O O O Hf Hf Hf O O O O O O Hf O Hf O O O O O O O O O Hf Hf Hf O O O Hf O O O Hf O O Hf Hf Hf O O Hf O O Hf O O Hf O Hf O O O Sc O Mo O Sc O O O Sc O Mo O O Sc O Sc O Sc O O", "tags": "10001011111010010011000010101010111011110000100001011100011010100010011012111211221212221212222112122111222112121122222121111112121121222211112211111111111111111111111", "positions_angstrom": [[10.269, 0.24, 9.61], [2.773, 7.508, 5.947], [5.548, 6.995, 6.751], [3.584, 1.217, 7.692], [10.298, 1.88, 11.639], [3.217, 6.475, 8.457], [10.066, 5.417, 10.478], [4.574, 9.681, 18.189], [2.133, 1.342, 10.077], [4.401, 9.616, 12.419], [8.105, 2.45, 9.282], [2.497, 7.604, 7.546], [0.714, 0.872, 10.764], [8.548, 8.969, 5.789], [0.393, 4.509, 6.525], [7.49, 8.266, 11.149], [6.854, 7.806, 7.263], [10.115, 5.268, 8.888], [3.467, 1.804, 9.24], [3.386, 9.328, 11.144], [9.142, 8.653, 8.359], [6.147, 5.694, 5.989], [2.276, 0.732, 5.559], [8.913, 0.657, 7.326], [1.04, 5.084, 11.044], [10.33, 0.14, 5.182], [9.024, 1.194, 13.96], [8.212, 4.478, 7.233], [8.872, 1.446, 12.382], [4.796, 1.503, 5.409], [8.904, 4.408, 10.927], [2.027, 4.667, 6.479], [3.064, 6.507, 10.064], [8.423, 0.031, 11.775], [5.079, 1.725, 9.675], [0.05, 9.358, 8.779], [5.216, 3.374, 9.328], [1.158, 1.076, 14.359], [5.783, 10.09, 11.72], [9.291, 8.386, 13.238], [6.69, 4.342, 6.69], [7.545, 0.778, 5.065], [4.416, 7.71, 5.794], [2.776, 3.269, 6.069], [7.197, 9.859, 10.96], [5.593, 3.934, 7.832], [2.401, 5.958, 5.511], [9.656, 5.201, 7.341], [9.346, 6.672, 6.73], [7.707, 2.495, 11.986], [8.824, 0.057, 5.794], [2.307, 6.024, 11.44], [8.59, 7.522, 12.08], [1.106, 8.555, 9.719], [1.202, 10.078, 5.887], [2.55, 5.073, 7.967], [4.798, 6.534, 8.111], [9.616, 6.871, 11.003], [3.578, 3.454, 9.45], [6.364, 1.635, 5.822], [6.291, 4.019, 10.352], [6.475, 1.238, 7.405], [7.75, 3.354, 10.612], [3.366, 1.736, 6.176], [7.773, 1.135, 8.388], [0.888, 9.844, 7.477], [1.835, 8.856, 11.14], [8.456, 7.984, 7.055], [6.737, 3.186, 5.577], [1.699, 7.506, 12.01], [7.319, 10.45, 9.455], [1.851, 8.677, 5.293], [4.737, 3.157, 19.672], [4.618, 2.2, 23.509], [9.911, 9.447, 16.084], [8.116, 3.357, 19.801], [1.101, 8.456, 19.844], [2.867, 1.052, 23.933], [8.147, 4.76, 18.302], [8.117, 10.018, 18.261], [2.865, 10.118, 22.405], [6.37, 10.116, 22.404], [3.055, 7.361, 15.988], [4.618, 3.453, 21.927], [2.812, 7.31, 20.058], [6.37, 8.744, 23.874], [9.868, 8.743, 23.885], [8.129, 8.705, 21.922], [4.5, 7.127, 18.268], [2.866, 6.305, 23.934], [6.34, 9.791, 20.281], [4.618, 0.729, 22.118], [9.865, 4.863, 22.41], [8.117, 5.981, 22.114], [6.369, 1.052, 23.932], [2.886, 9.867, 20.242], [8.097, 8.654, 19.839], [4.617, 7.451, 23.506], [2.855, 5.86, 18.646], [1.11, 8.705, 21.922], [8.12, 3.455, 21.925], [9.886, 9.866, 20.217], [8.372, 7.362, 18.242], [6.372, 4.519, 20.264], [1.117, 0.732, 22.116], [2.864, 4.864, 22.412], [4.616, 5.978, 22.119], [1.152, 3.194, 19.755], [9.9, 4.625, 20.26], [6.369, 3.493, 23.88], [2.933, 2.116, 20.044], [8.12, 0.732, 22.114], [1.157, 9.752, 18.252], [9.936, 7.297, 20.135], [1.117, 3.454, 21.93], [2.864, 8.744, 23.874], [6.368, 6.303, 23.932], [8.12, 2.199, 23.507], [6.368, 4.865, 22.409], [6.358, 5.957, 18.363], [4.619, 8.704, 21.922], [4.632, 4.652, 18.302], [1.089, 7.165, 18.087], [6.229, 0.612, 17.752], [8.608, 4.18, 14.937], [1.114, 4.666, 18.324], [9.782, 2.103, 19.829], [8.119, 7.451, 23.505], [2.855, 10.383, 16.349], [9.863, 3.491, 23.883], [9.99, 0.647, 18.396], [2.896, 0.618, 18.585], [1.114, 7.452, 23.506], [2.862, 4.616, 20.236], [9.864, 6.299, 23.934], [9.868, 10.113, 22.407], [9.868, 1.048, 23.935], [1.115, 5.98, 22.118], [4.671, 8.493, 19.849], [1.247, 1.773, 18.235], [6.653, 2.087, 19.333], [9.901, 5.936, 18.663], [2.868, 3.494, 23.885], [1.117, 2.198, 23.512], [3.372, 2.422, 15.244], [6.414, 6.89, 16.582], [0.276, 5.661, 13.887], [4.876, 8.192, 16.535], [9.148, 1.885, 17.17], [9.16, 5.77, 14.413], [8.003, 6.267, 13.014], [2.805, 7.258, 13.958], [6.397, 9.533, 16.336], [4.382, 8.388, 13.46], [4.504, 1.746, 18.146], [10.323, 9.824, 14.14], [1.479, 8.78, 14.457], [2.831, 0.901, 14.804], [3.828, 0.403, 13.299], [9.246, 6.76, 15.878], [8.237, 2.254, 15.552], [6.53, 1.742, 16.234], [8.088, 8.478, 16.582], [3.14, 5.644, 12.726], [1.413, 8.618, 16.458], [6.418, 7.303, 19.873], [1.027, 10.126, 11.808]]}, "structure_after_r2SCAN": {"cell_angstrom": [10.5, 10.5, 29.0], "elements": "O Si Si O O Si Si O O Si O O Si O O O O O Si O O O O O O O O O Si O O Si O O O Si Si O O O Si O O O Si O O Si O O Si Si Si O Si O O O O Si O O Si Si Si O Si Si O O O O Hf Hf O Hf Hf O O O Hf Hf O O O O O O O O O O Hf O O O Hf Hf Hf O O O O O O Hf O Hf O O O O O O O O O Hf Hf Hf O O O Hf O O O Hf O O Hf Hf Hf O O Hf O O Hf O O Hf O Hf O O O Sc O Mo O Sc O O O Sc O Mo O O Sc O Sc O Sc O O", "tags": "10001011111010010011000010101010111011110000100001011100011010100010011012111211221212221212222112122111222112121122222121111112121121222211112211111111111111111111111", "positions_angstrom": [[10.312, 0.232, 9.62], [2.773, 7.508, 5.947], [5.548, 6.995, 6.751], [3.584, 1.217, 7.692], [10.398, 1.868, 11.626], [3.217, 6.475, 8.457], [10.082, 5.396, 10.479], [5.03, 9.323, 17.862], [2.206, 1.293, 10.083], [4.527, 9.606, 12.274], [8.11, 2.433, 9.298], [2.497, 7.604, 7.546], [0.786, 0.837, 10.763], [8.548, 8.969, 5.789], [0.393, 4.509, 6.525], [7.588, 8.263, 11.164], [6.854, 7.806, 7.263], [10.115, 5.268, 8.888], [3.506, 1.8, 9.236], [3.436, 9.254, 11.08], [9.142, 8.653, 8.359], [6.147, 5.694, 5.989], [2.276, 0.732, 5.559], [8.913, 0.657, 7.326], [1.076, 5.022, 10.961], [10.33, 0.14, 5.182], [9.256, 1.136, 13.936], [8.212, 4.478, 7.233], [8.983, 1.425, 12.382], [4.796, 1.503, 5.409], [8.904, 4.407, 10.919], [2.027, 4.667, 6.479], [3.101, 6.497, 10.049], [8.497, 0.044, 11.736], [5.115, 1.715, 9.654], [0.05, 9.358, 8.779], [5.244, 3.363, 9.331], [1.382, 1.032, 14.354], [5.853, 10.13, 11.544], [9.416, 8.438, 13.226], [6.69, 4.342, 6.69], [7.545, 0.778, 5.065], [4.416, 7.71, 5.794], [2.776, 3.269, 6.069], [7.302, 9.843, 10.912], [5.593, 3.934, 7.832], [2.401, 5.958, 5.511], [9.656, 5.201, 7.341], [9.346, 6.672, 6.73], [7.803, 2.477, 12.022], [8.824, 0.057, 5.794], [2.332, 5.942, 11.377], [8.675, 7.536, 12.128], [1.103, 8.525, 9.706], [1.202, 10.078, 5.887], [2.55, 5.073, 7.967], [4.798, 6.534, 8.111], [9.685, 6.844, 11.056], [3.604, 3.448, 9.456], [6.364, 1.635, 5.822], [6.308, 3.985, 10.379], [6.475, 1.238, 7.405], [7.772, 3.325, 10.64], [3.366, 1.736, 6.176], [7.773, 1.135, 8.388], [0.888, 9.844, 7.477], [1.884, 8.788, 11.105], [8.456, 7.984, 7.055], [6.737, 3.186, 5.577], [1.761, 7.426, 11.964], [7.392, 10.409, 9.403], [1.851, 8.677, 5.293], [5.254, 2.807, 19.387], [5.152, 1.8, 23.176], [10.356, 9.39, 16.016], [8.681, 2.878, 19.353], [1.622, 8.045, 19.54], [3.401, 0.652, 23.6], [8.669, 4.409, 17.935], [8.601, 9.644, 18.011], [3.399, 9.717, 22.072], [6.905, 9.716, 22.071], [3.492, 7.201, 15.72], [5.152, 3.053, 21.594], [3.333, 6.91, 19.716], [6.904, 8.343, 23.541], [10.402, 8.342, 23.552], [8.663, 8.305, 21.589], [5.031, 6.754, 17.913], [3.4, 5.904, 23.601], [6.829, 9.405, 19.924], [5.152, 0.328, 21.785], [10.4, 4.462, 22.077], [8.652, 5.581, 21.781], [6.903, 0.651, 23.599], [3.423, 9.468, 19.937], [8.589, 8.237, 19.53], [5.152, 7.05, 23.172], [3.388, 5.47, 18.306], [1.644, 8.304, 21.589], [8.654, 3.055, 21.592], [10.401, 9.466, 19.891], [8.872, 6.995, 17.938], [6.93, 4.143, 19.888], [1.651, 0.332, 21.783], [3.399, 4.464, 22.079], [5.151, 5.578, 21.786], [1.649, 2.828, 19.449], [10.406, 4.219, 19.893], [6.904, 3.092, 23.547], [3.401, 1.745, 19.759], [8.654, 0.331, 21.78], [1.681, 9.41, 18.026], [10.454, 6.895, 19.828], [1.651, 3.053, 21.596], [3.398, 8.344, 23.54], [6.902, 5.903, 23.599], [8.654, 1.798, 23.174], [6.902, 4.465, 22.076], [6.883, 5.57, 18.05], [5.153, 8.303, 21.589], [5.156, 4.281, 17.968], [1.574, 6.826, 17.756], [6.686, 0.212, 17.599], [8.387, 3.998, 14.97], [1.642, 4.312, 17.998], [10.374, 1.667, 19.707], [8.654, 7.05, 23.172], [3.253, 10.245, 16.106], [10.398, 3.09, 23.55], [10.457, 0.265, 18.208], [3.376, 0.287, 18.323], [1.648, 7.052, 23.173], [3.407, 4.239, 19.899], [10.399, 5.899, 23.601], [10.402, 9.712, 22.074], [10.402, 0.647, 23.602], [1.65, 5.579, 21.785], [5.163, 8.108, 19.514], [1.68, 1.419, 17.917], [7.076, 1.676, 19.174], [10.411, 5.567, 18.332], [3.402, 3.093, 23.552], [1.651, 1.798, 23.178], [3.616, 2.42, 15.177], [6.965, 6.526, 16.228], [-0.017, 4.962, 13.464], [5.418, 7.835, 16.2], [9.293, 1.741, 17.437], [9.11, 5.462, 14.316], [8.004, 6.332, 13.064], [3.144, 7.199, 13.757], [6.903, 9.182, 16.098], [4.675, 8.364, 13.279], [4.988, 1.393, 17.891], [10.638, 9.779, 14.058], [1.771, 8.641, 14.278], [3.088, 0.9, 14.701], [3.965, 0.393, 13.14], [9.793, 6.496, 15.598], [8.569, 2.097, 15.628], [6.923, 1.356, 16.052], [8.594, 8.194, 16.317], [3.22, 5.526, 12.611], [1.836, 8.375, 16.253], [6.916, 6.914, 19.555], [1.103, 10.073, 11.797]]}, "run_times": ["melt and quench of 2 cells with the learned potential PET-MAD, 64 runs (167 atoms): 2,486 to 5,265 s each on 4 vCPUs (AMD EPYC, Intel Xeon).", "r²SCAN relaxation, 127 runs (167 atoms): 100 to 968 s each on 16 vCPUs (AMD EPYC, Intel Xeon).", "HSE06 single point, 4 runs (167 atoms): 435 to 449 s each on 16 vCPUs (AMD EPYC)."]}